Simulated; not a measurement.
{"formula": "Hf2Mn3Ir", "space_group": "R-3m", "property": "relaxed structure and formation energy", "method": {"name": "r²SCAN", "program": "our DFT code", "known_error": "On magnetic metals in our tests, it missed measured formation enthalpies by 0.08 eV per atom and volumes by 2% on average. Its competing phases and elements may have used any of our builds. Put on one zero, their energies agreed within 0.13 meV per atom in nine of ten, but about one magnetic run in fifty ended in another state."}, "notes": ["A learned potential took the relaxation's first steps, and DFT finished it. No distortion of lower symmetry was looked for, except any that an order of spins or orbitals brings, so the crystal may be unstable against one.", "The values with spin–orbit coupling rest on a further run, with no atom moved and the spins started along c. All the others leave it out. In our tests on six compounds, our DFT code and VASP differed by 0.01 eV per atom on average in the coupling's effect on the formation energy.", "The hull is built from a list of measured and predicted phases of these elements, in the same method. Most of those were relaxed by a learned potential and then loosely by DFT, which in a few left the potential's cell as it was.", "In our tests the cohesive energies of 22 transition metals missed by 0.4 eV per atom on average, and a compound carries its elements' errors in proportion.", "The states at the Fermi level are averaged over about 0.1 eV.", "The formation energy is relative to hcp Hf, antiferromagnetic δ-Mn (lower in r²SCAN than its usual form) and fcc Ir.", "Our list of phases has no other structure of this formula, so none was compared.", "A non-collinear magnetic order, of which none was calculated, may be lower.", "r²SCAN can give a metal moments that are too large, or that the real one lacks, and can choose the wrong order.", "r²SCAN's large moments on Mn made several metals' volumes over 5% too large in our tests."], "caution": "Some of these results are doubtful; see the notes after them.", "structure": {"cell": {"a": 5.079, "c": 12.839}, "sites": [["Hf", "6c", 0, 0, 0.3753], ["Mn", "9d", 0.5, 0, 0.5], ["Ir", "3a", 0, 0, 0]], "relaxed_in": "r²SCAN", "before_relaxation": {"source": "a calculated one from the Alexandria database", "space_group": "R-3m", "cell": {"a": 4.997, "c": 12.595}, "sites": [["Hf", "6c", 0, 0, 0.3764], ["Mn", "9d", 0.5, 0, 0.5], ["Ir", "3a", 0, 0, 0]]}}, "values": {"formation_energy_eV_per_atom": -0.49, "energy_above_hull_meV_per_atom": 0, "cohesive_energy_eV_per_atom": 5.41, "band_gap_eV": 0.0, "states_at_fermi_level_per_eV_per_atom": 0.72, "unenhanced_sommerfeld_coefficient_mJ_per_K2_per_mol_of_atoms": 1.71, "density_g_per_cm3": 12.4, "volume_Å3_per_atom": 15.93, "magnetic_order": "antiferromagnetic", "kind_of_order_is_decided_in_this_method": false, "net_moment_μB_per_formula_unit": 0.0, "formation_energy_with_spin_orbit_eV_per_atom": -0.5, "band_gap_with_spin_orbit_eV": 0.0, "states_at_fermi_level_with_spin_orbit_per_eV_per_atom": 0.74, "dimensions_of_bonding": 3, "is_polar": false, "nearest_neighbours_Å": {"Mn–Mn": 2.54, "Mn–Ir": 2.59, "Hf–Ir": 2.98}, "neighbours": {"Hf": "3 Ir at 2.98 Å, 9 Mn (6 at 3.00 and 3 at 3.05 Å) and 4 Hf (3 at 3.12 and 1 at 3.20 Å)", "Mn": "4 Mn at 2.54 Å, 2 Ir at 2.59 Å and 6 Hf (4 at 3.00 and 2 at 3.05 Å) [icosahedron]", "Ir": "6 Mn at 2.59 Å and 6 Hf at 2.98 Å [icosahedron]"}, "lowest_mixture_of_other_formulas": [{"formula": "HfMn2", "space_group": "P6_3/mmc", "share_of_atoms": 0.5, "formation_energy_eV_per_atom": -0.192, "structure_is_from": "the Materials Project"}, {"formula": "HfIr", "space_group": "Cmcm", "share_of_atoms": 0.333, "formation_energy_eV_per_atom": -1.053, "structure_is_by_analogy": true}, {"formula": "Mn", "share_of_atoms": 0.167}], "energy_above_that_mixture_meV_per_atom": -43}, "notes_on_the_results": {"notes": ["The relaxed crystal is itself among the listed phases, one from Alexandria.", "The magnetic order is undecided, since the lowest states are too close to rank with confidence.", "In its magnetic order, a distortion strains the crystal by up to 0.8% and shifts atoms by up to 0.05 Å, which is averaged out in the structure that is given."]}, "run_times": {"relaxation_and_ground_state": ["The learned potential PET-OMat, first guess at the structure, which DFT may not use (6 atoms): 9 s on 4 vCPUs (AMD EPYC).", "Our DFT code, r²SCAN single point, 2 runs (6 atoms, spin-polarised): 10 s (100 k-points) and 15 s (7×7×7 k-mesh, light settings) on 4 vCPUs.", "Our DFT code, r²SCAN relaxation, 3 runs (spin-polarised): from 59 s (6 atoms, 432 k-points, 8 steps) to 6.3 min (12 atoms, 200 k-points, 6 steps) on 4 vCPUs, summing to 9.6 min.", "Our DFT code, r²SCAN relaxation, 3 runs (spin-polarised): from 20 s (6 atoms, 7×7×7 k-mesh, 6 steps) to 65 s (12 atoms, 196 k-points, 6 steps) on 16 vCPUs, summing to 2.2 min.", "Our DFT code, r²SCAN single point, 11 runs (spin-polarised): from 8 s (6 atoms, 432 k-points, light settings) to 8.2 min (12 atoms, 512 k-points) on 4 vCPUs, summing to 14 min.", "Our DFT code, r²SCAN single point, 5 runs (12 atoms, spin-polarised, light settings): from 11 s to 23 s (both of those: 200 k-points) on 16 vCPUs, summing to 75 s.", "Our DFT code, r²SCAN single point with band energies (12 atoms, 512 k-points, bands at 356 k-points, spin-polarised): 7 s on one H100 GPU.", "Our DFT code, r²SCAN single point with density of states (12 atoms, 108 k-points, 864-point k-mesh for the density of states, spin-polarised): 4 s on one H100 GPU.", "Our DFT code, r²SCAN+SOC single point with density of states (12 atoms, 108 k-points, 864-point k-mesh for the density of states): 8.2 min on 16 vCPUs (AMD EPYC).", "Together these used 4.7 vCPU-hours and 11 s of an H100."]}}